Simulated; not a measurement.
{"formula": "LiScTeS4", "space_group": "Imma", "property": "relaxed structure and formation energy", "method": {"name": "r²SCAN", "program": "dft", "known_error": "On compounds other than oxides and halides in our tests, it missed measured formation enthalpies by 0.06 eV per atom and volumes by 1.6% on average. Its competing phases and elements may have used any of our builds. Put on one zero, their energies agreed within 0.13 meV per atom in nine of ten, but about one magnetic run in fifty ended in another state."}, "notes": ["A learned potential took the relaxation's first steps, and DFT finished it. No distortion of lower symmetry was looked for, except any that an order of spins or orbitals brings, so the crystal may be unstable against one.", "The values with spin–orbit coupling rest on a further run, with no atom moved. All the others leave it out.", "The hull is built from a list of measured and predicted phases of these elements, in the same method. Most of those were relaxed by a learned potential and then loosely by DFT, which in a few left the potential's cell as it was.", "In our tests the cohesive energies of 22 transition metals missed by 0.4 eV per atom on average, and a compound carries its elements' errors in proportion.", "A label such as S1 counts that element's sites, in the structure's order.", "Our list of phases has no other structure of this formula, so none was compared."], "caution": "Some of these results are doubtful; see the notes after them.", "structure": {"cell": {"a": 7.499, "b": 7.677, "c": 10.908}, "sites": [["Li", "4e", 0, 0.25, 0.6415], ["Sc", "4c", 0.25, 0.25, 0.25], ["Te", "4a", 0, 0, 0], ["S", "8h", 0, 0.0191, 0.2418], ["S", "8i", 0.2477, 0.25, 0.011]], "relaxed_in": "r²SCAN", "before_relaxation": {"source": "a calculated one from the Alexandria database", "space_group": "Imma", "cell": {"a": 7.52, "b": 7.727, "c": 10.951}, "sites": [["Li", "4e", 0, 0.25, 0.6422], ["Sc", "4c", 0.25, 0.25, 0.25], ["Te", "4a", 0, 0, 0], ["S", "8h", 0, 0.0198, 0.2419], ["S", "8i", 0.2476, 0.25, 0.011]]}}, "values": {"formation_energy_eV_per_atom": -1.114, "energy_above_hull_meV_per_atom": 42, "cohesive_energy_eV_per_atom": 3.93, "band_gap_eV": 0.95, "gap_is_direct": false, "least_direct_gap_eV": 1.55, "density_g_per_cm3": 3.26, "volume_Å3_per_atom": 22.43, "magnetic_order": "none", "formation_energy_with_spin_orbit_eV_per_atom": -1.108, "band_gap_with_spin_orbit_eV": 0.89, "least_direct_gap_with_spin_orbit_eV": 1.41, "dimensions_of_bonding": 3, "is_polar": false, "nearest_neighbours_Å": {"Li–S": 2.43, "Sc–S": 2.58, "Te–S": 2.64}, "neighbours": {"Li": "4 S (2 at 2.43 and 2 at 2.52 Å) [LiS₄ tetrahedron, angles 97 to 117°]", "Sc": "6 S (4 at 2.58 and 2 at 2.61 Å) [ScS₆ octahedron, angles 87 to 93°]", "Te": "6 S (2 at 2.64 and 4 at 2.67 Å) [TeS₆ octahedron, angles 85 to 95°]", "S1": "1 Li at 2.43 Å, 2 Sc at 2.58 Å and 1 Te at 2.64 Å", "S2": "1 Li at 2.52 Å, 1 Sc at 2.61 Å and 2 Te at 2.67 Å"}, "shortest_distances_of_other_pairs_Å": {"Sc–Sc": 3.75}, "lowest_mixture_of_other_formulas": [{"formula": "LiScS2", "space_group": "R-3m", "share_of_atoms": 0.571, "formation_energy_eV_per_atom": -2.023, "structure_is_from": "the Materials Project"}, {"formula": "S", "share_of_atoms": 0.286}, {"formula": "Te", "share_of_atoms": 0.143}], "energy_above_that_mixture_meV_per_atom": 42}, "notes_on_the_results": {"notes": ["Through its 4 S, Li shares corners with 6 Sc and 6 Te. Through its 6 S, Sc shares edges with 2 Sc and 4 Te, and corners with 6 Li. Through its 6 S, Te shares edges with 4 Sc and 2 Te, and corners with 6 Li.", "The formation energy is relative to bcc Li, hcp Sc (ferromagnetic in r²SCAN, unlike the real metal; the moments lower that metal by about 40 meV per Sc atom), trigonal Te and orthorhombic S₈.", "No moments survive from a start with parallel spins.", "The band gap is indirect, from the zone-boundary point k = (0, 0, 1) to the zone-boundary point k = (0.5, 0, 0.5). The least direct gap lies at the zone-boundary point k = (0, 0, 1). Here k is in the reciprocal axes of the conventional cell.", "Without spin–orbit coupling, a narrow gap in r²SCAN of a compound of Sb, Te, Hg or Tl can be too wide as well as too narrow."]}, "run_times": {"relaxation_and_ground_state": ["The learned potential PET-MAD, first guess at the structure, which DFT may not use (14 atoms): 15 s on 4 vCPUs (AMD EPYC).", "r²SCAN single point, 3 runs (14 atoms): from 9 s (3×3×3 k-mesh) to 25 s (5×5×5 k-mesh) on 4 vCPUs (Intel Xeon), summing to 55 s.", "r²SCAN relaxation (14 atoms, 3×3×3 k-mesh, 6 steps): 18 s on 4 vCPUs (Intel Xeon).", "r²SCAN single point with band energies (14 atoms, 3×3×3 k-mesh, bands at 56 k-points): 8 s on 16 vCPUs (Intel Xeon).", "r²SCAN single point with band energies, 2 runs (14 atoms, 3×3×3 k-mesh): 16 s (bands at 15 k-points) and 21 s (bands at 34 k-points) on 4 vCPUs (Intel Xeon).", "r²SCAN+SOC single point with band energies (14 atoms, 3×3×3 k-mesh, bands at 10 k-points): 4 s on 16 vCPUs (AMD EPYC).", "Together these used 12 vCPU-minutes."]}}